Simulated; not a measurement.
{"formula": "CaYCuSe3", "space_group": "Cmcm", "property": "electric field gradients and quadrupole couplings", "method": {"name": "r²SCAN", "program": "dft", "known_error": "In our tests on 74 crystals, 83 quadrupole couplings of various elements lay typically 10% from the measured ones, and within 25% four times in five, though small ones can be far off."}, "notes": ["The gradients are for atoms at rest. Vzz is the tensor's principal value of largest size. A coupling is the size of eQVzz/h, for the isotope's tabulated quadrupole moment Q (Stone, IAEA, INDC(NDS)-0833, 2021). A site's number counts its element's sites in the structure's order.", "The remaining notes are on the crystal's structure and ground state.", "r²SCAN puts Cu's and Ag's filled d levels too high, so such a compound's gap is typically 0.6 to 1.1 eV too narrow, and can close."], "structure": {"cell": {"a": 3.994, "b": 13.166, "c": 10.63}, "sites": [["Ca", "4c", 0, 0.2432, 0.25], ["Y", "4a", 0, 0, 0], ["Cu", "4c", 0, 0.5245, 0.25], ["Se", "4c", 0, 0.9126, 0.25], ["Se", "8f", 0, 0.3579, 0.5735]], "relaxed_in": "r²SCAN", "starting_structure": "a calculated one, made by putting other elements into a structure from the Materials Project or the Crystallography Open Database and relaxing it with the learned potential PET-OMat"}, "values": {"sites": {"Ca": {"Vzz_1e21_V_per_m2": -1.46, "asymmetry": 0.61, "isotope": "43Ca", "quadrupole_coupling_size_MHz": 1.44, "highest_NQR_line_MHz": 0.296}, "Y": {"Vzz_1e21_V_per_m2": 1.83, "asymmetry": 0.18}, "Cu": {"Vzz_1e21_V_per_m2": 1.13, "asymmetry": 0.38, "Vzz_axis": "along a", "isotope": "63Cu", "quadrupole_coupling_size_MHz": 6.02, "highest_NQR_line_MHz": 3.08}, "Se1": {"Vzz_1e21_V_per_m2": -7.57, "asymmetry": 0.68}, "Se2": {"Vzz_1e21_V_per_m2": 8.5, "asymmetry": 0.02}}}, "ground_state": {"method": "r²SCAN", "program": "dft", "energy_above_hull_meV_per_atom": 0, "magnetic_order": "none"}, "notes_on_the_results": {"notes": ["By Löwdin's projections, Cu's d orbitals hold 9.80 electrons, and dxy + dx²−y² − (dxz + dyz)/2 − dz² is −0.02, with z along the axis of Vzz. These counts move charge from anions to cations, so they compare only between sites with like neighbours, and to about 0.03 electron. A positive imbalance makes Vzz more positive, but uneven p orbitals, which aren't counted, often outweigh it."]}, "run_times": {"this_property": ["r²SCAN single point with electric field gradients (12 atoms, 180 k-points): 23 s on 4 vCPUs (AMD EPYC).", "r²SCAN single point (12 atoms, 180 k-points): 44 s on 4 vCPUs (AMD EPYC).", "Together these used 4.5 vCPU-minutes."]}}